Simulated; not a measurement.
{"formula": "Ca(OH)2", "space_group": "P-3m1", "property": "the optical frequencies, with the atoms that move in each", "method": {"name": "lattice dynamics at Γ, starting from the crystal as relaxed in MS2", "program": "VASP 6.6.1", "run_in": "MS2", "as_run": ["VASP calculated the vibrations at Γ from displacements in MS2, for the relaxed crystal."], "in_general": "The harmonic frequencies at the zone centre of the primitive cell are calculated in the ground state's own method and magnetic order, for a metal or an insulator. They leave out the longitudinal shift, anharmonicity and the rest of the zone, so they can't show that a crystal is stable. Against 15 or more crystals' measurements, r²SCAN's and HSE06's highest frequency was typically 2 or 3% off, more if soft. Our DFT code gives the force constants, or VASP the forces on displaced atoms, from which our own scripts take them. The scripts impose the crystal's symmetry and the acoustic sum rule, and find the modes."}, "notes": ["VASP calculated the vibrations at Γ from displacements in MS2, for the relaxed crystal."], "structure": {"cell": {"a": 3.595, "c": 4.844}, "sites": [["Ca", "1a", 0, 0, 0], ["O", "2d", "1/3", "2/3", 0.2348], ["H", "2d", "1/3", "2/3", 0.4337]], "relaxed_in": "MS2", "starting_structure": "a measured one from the Crystallography Open Database"}, "values": {"lowest_optical_vibration_at_Γ_in_cm⁻¹": 249, "highest_vibration_at_Γ_without_the_longitudinal_shift_in_cm⁻¹": 3739}, "notes_on_the_results": {"notes": ["Optical vibrations at Γ in cm⁻¹, each with the element that has the largest share of its kinetic energy: 249 (×2, 99% O), 278 (×2, 57% O), 345 (51% O), 351 (×2, 94% H), 363 (94% O), 689 (×2, 99% H), 3724 (94% H), 3739 (94% H). In a polar crystal these are the transverse frequencies.", "Each element's frequency in cm⁻¹, if one of its atoms moved in every primitive cell, all in step, with the other atoms held, as a root mean square over sites and directions: Ca 209, O 580 and H 2138. That leaves out the forces between an atom and its own copies, the nearest 3.6 Å away, so an atom that moved alone could be far faster. The root mean square of all the frequencies at Γ, with the three acoustic ones as zero, is 1404 cm⁻¹."]}, "run_times": {"this_calculation": ["VASP, MS2 forces in one displaced cell for Γ phonons, 5 runs (5 atoms, 240 k-points): 15 to 22 s each on 16 vCPUs, summing to 89 s."]}}